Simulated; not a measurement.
{"property": "XPS core-level shifts at a defect", "host": "β-Si₃N₄", "formula": "Si3N4", "space_group": "P6_3/m", "defect": "C on a site of N next to Ti on a site of Si", "symbol": "C_N–Ti_Si(-1)", "charge": -1, "series": ["Core-level shifts of C in β-Si₃N₄", "Core-level shifts of Ti in β-Si₃N₄", "Core-level shifts of the host's atoms around a guest on a site of N next to Ti on a site of Si in β-Si₃N₄"], "method": "Every value is calculated by DFT, and not measured, in the plane-wave PAW program VASP 6.6.1. The cell has 168 sites, on a lattice from r²SCAN in our DFT code, with one mean-value k-point, a cutoff of 410 eV and the PAW files C, N, Si_GW and Ti_sv. The start is the lowest state of this charge in an earlier search of many sites, shapes and spins, in r²SCAN and HSE06. Its relaxation is in the meta-GGA r²SCAN, as a closed shell. That state's bonds, charges and core levels are used to choose at most three atoms, within 5.5 Å of the defect. On that structure, r²SCAN, the screened hybrid HSE06 and the GGA PBEsol give each one's binding energy as the difference of two total energies (ΔSCF), without and with a whole core hole. Its electron leaves the cell, the valence electrons relax, and the atoms and the other core electrons are held. The hole has no spin, and there is no spin–orbit coupling. Such an energy holds a constant of the PAW file, so only its shift is given, from a reference in the same supercell. Our own code aligns each cell with the perfect one by its far atoms' core levels, and takes out the potential of a charged defect's images, as Kumagai and Oba's point charges (Phys. Rev. B 89, 195205) in the crystal's calculated static permittivity. Bader charges are from critic2, with the smooth valence density summed in the whole density's basins, so they can differ from all-electron ones. The warm-ups start from neutral atoms' density, which in a charged cell draws a harmless warning from VASP's mixer (BRMIX).", "definitions": "A positive shift is to a higher binding energy. It's that between two peaks of one sample, with one Fermi level, in the limit of few defects. A defect that moves the Fermi level also moves all the peaks together, which isn't counted. A charged defect's own potential is counted, with no screening by free carriers or by a nearby defect of the other sign. The initial-state part is from the Kohn–Sham core level in the ground state, and the screening part is the rest, which is negative where the electrons screen the hole better than at the reference. The final state is the one that an SCF with a closed shell reached, and there are no satellites, widths or intensities. Few atoms lie beside a dilute defect, so a shift doesn't show that its peak could be seen. A small v is a vacancy.", "lab_check": "This method missed its lab check, whose mark was a mean miss of 25%. On 36 shifts of a host's atom with one or two known bonds changed, r²SCAN's mean miss was 0.63 eV, or 56% of the measured shifts' mean size (59% in HSE06 and 52% in PBEsol). Of the 34 that were measured at 0.3 eV or more, it gave 33 the right sign and 1 almost no shift, but it gave the smaller shift of Si–H in silicon the wrong sign. All are lines of O, C, Si, Ge or As, so no metal's line was checked, and none was measured at a lone defect in a bulk crystal. They are of the same bond at a surface, at an interface or in a film, where its strain, screening and charge differ. Our shift was too large in 13 of the 14 where our defect was charged (mostly O–H), and too small in 15 of the 22 where it was neutral. On 6 shifts between two forms of a guest, mostly in heavily doped or implanted samples, r²SCAN's mean miss was 2.55 eV (89%), with every sign right. Most of that miss is from two shifts in SiO₂ between forms of opposite charge, which it made about 2.5 times too large.", "known_error": "In our tests in r²SCAN, a cell about twice as large moved 35 shifts at 16 charged defects by a mean 0.02 eV (1.5% of their mean size) and at most 0.08, and 12 shifts at 6 neutral ones by a mean 0.04 eV (6%) and at most 0.15, at a deep defect in silicon. A cutoff of 600 eV with harder PAW files for the light elements moved 20 shifts by a mean 0.01 eV (0.7%). Like atoms' core levels in the perfect cells differ by up to 0.04 eV, and mostly by under 0.01, so a shift of under 0.1 eV means little. Searching 61 defects again, with three times the random moves, found a lower state at 7 of their 183 stable charges (4%).", "lines": [{"line": "C 1s", "atom": "C1", "which": "the defect's own C", "neighbours_in_r²SCAN": "2 Si at 1.75 Å and 1 Ti at 1.86 Å", "Bader_charge_in_r²SCAN_e": -2.31, "against": "the line of C_Si(0) in the same crystal", "shift_eV": {"r²SCAN": -8.89, "HSE06": -9.01, "PBEsol": -8.42}, "agreement_between_methods": "The three methods agree on the sign. They span 0.59 eV, or 7% of their mean size.", "parts_in_r²SCAN_eV": {"initial_state": -8.36, "screening": -0.53}, "alignment_and_images_included_in_r²SCAN_eV": -0.32, "reference_sites_in_r²SCAN": [{"neighbours": "4 N at 1.52 to 1.54 Å", "Bader_charge_e": 1.2}]}, {"line": "Ti 2p", "atom": "Ti2", "which": "the defect's own Ti", "neighbours_in_r²SCAN": "1 C at 1.86 Å and 3 N at 1.91 Å", "Bader_charge_in_r²SCAN_e": 1.91, "against": "the line of Ti_Si(0) in the same crystal", "shift_eV": {"r²SCAN": -1.75, "HSE06": -1.93, "PBEsol": -1.63}, "agreement_between_methods": "The three methods agree on the sign. They span 0.30 eV, or 17% of their mean size.", "parts_in_r²SCAN_eV": {"initial_state": -1.7, "screening": -0.05}, "alignment_and_images_included_in_r²SCAN_eV": -0.43, "reference_sites_in_r²SCAN": [{"neighbours": "4 N at 1.88 Å", "Bader_charge_e": 2.04}]}, {"line": "N 1s", "atom": "N7", "which": "the N whose bonds the defect changes most, or one of several such, which is on or near a site of its own, 1.9 Å from the nearest part of the defect", "neighbours_in_r²SCAN": "2 Si at 1.68 to 1.69 Å and 1 Ti at 1.91 Å", "Bader_charge_in_r²SCAN_e": -2.1, "against": "the line of N on the same kind of site in the perfect crystal", "shift_eV": {"r²SCAN": -1.42, "HSE06": -1.42, "PBEsol": -1.36}, "shift_from_the_mean_line_of_all_its_sites_eV": {"r²SCAN": -1.73, "HSE06": -1.72, "PBEsol": -1.65}, "agreement_between_methods": "The three methods agree on the sign. They span 0.06 eV, or 4% of their mean size.", "parts_in_r²SCAN_eV": {"initial_state": -1.11, "screening": -0.31}, "alignment_and_images_included_in_r²SCAN_eV": -0.39, "reference_sites_in_r²SCAN": [{"share": 0.75, "neighbours": "3 Si at 1.73 to 1.74 Å", "Bader_charge_e": -2.31, "shift_from_the_mean_eV": 0.1}, {"is_this_atom's": true, "share": 0.25, "neighbours": "3 Si at 1.73 Å", "Bader_charge_e": -2.31, "shift_from_the_mean_eV": -0.3}]}], "structure_in_r²SCAN": {"shape": "One C lies on a 3-fold site of N, with 2 Si at 1.75 Å and 1 Ti at 1.86 Å. One Ti lies on a 4-fold site of Si, with 1 C at 1.86 Å and 3 N at 1.91 Å. Those two atoms are 1.86 Å apart. The site of N that holds C is of kind 1 of 2, which has 3 Si at 1.73 to 1.74 Å in the perfect crystal.", "largest_force_eV_per_Å": 0.04, "triplet_above_the_closed_shell_at_this_structure_and_k_point_eV": 2.9, "nearest_and_most_shifted_atoms": {"columns": "atom, x, y and z (Å from the defect's middle), Bader charge (e), and initial-state shift (eV; C 1s, N 1s, Si 2p and Ti 2p) from its own site in the perfect crystal, or for one of the defect's own atoms from its reference", "rows": ["C1 -0.132 0.919 0.000 -2.31 -8.36", "Ti2 0.132 -0.919 0.000 +1.91 -1.70", "Si3 -0.143 1.861 -1.474 +3.02 -1.22", "Si4 -0.143 1.861 1.475 +3.02 -1.21", "N5 0.979 -1.348 1.655 -2.12 -1.23", "N6 0.978 -1.348 -1.657 -2.12 -1.23", "N7 -1.670 -1.558 -0.004 -2.10 -1.11", "N8 1.251 2.925 1.480 -2.32 -0.60", "N9 1.251 2.924 -1.480 -2.32 -0.60", "N10 -1.535 2.927 1.502 -2.31 -0.59", "N11 -1.534 2.926 -1.504 -2.31 -0.59", "N12 -0.109 0.927 -2.962 -2.32 -0.65", "N13 -0.109 0.928 2.963 -2.32 -0.65", "N14 -0.137 -3.872 -0.002 -2.32 -0.21", "Si15 0.086 -0.796 2.972 +3.09 -0.72", "Si16 0.084 -0.797 -2.975 +3.09 -0.72", "Si17 -2.930 -0.436 0.002 +3.09 -0.66"]}, "references": {"C_Si(0)": "One C lies on a 4-fold site of Si, with 4 N at 1.52 to 1.54 Å.", "Ti_Si(0)": "One Ti lies on a 4-fold site of Si, with 4 N at 1.88 Å."}, "primitive_cell_Å": ["0.0000 0.0000 -2.9061", "3.8027 -6.5865 0.0000", "-7.6055 0.0000 0.0000"], "supercell_matrix": [[0, 2, 1], [0, 1, -1], [-4, -1, 0]], "nearest_image_Å": 13.2}, "run_times": ["r²SCAN relaxation in VASP, with core levels and a triplet's single point, 2 runs (168 atoms): 592 to 665 s each on 16 vCPUs (AMD EPYC).", "r²SCAN relaxation of the perfect cell in VASP, with core levels and Bader charges (168 atoms): 447 s on 16 vCPUs (AMD EPYC).", "r²SCAN relaxation in VASP, with core levels, a triplet's single point and Bader charges (168 atoms): 821 s on 16 vCPUs (AMD EPYC).", "r²SCAN single point in VASP, and its Bader charges in critic2, 4 runs (168 atoms): 176 to 265 s each on 16 vCPUs (AMD EPYC, Intel Xeon).", "r²SCAN single points without a core hole and with each, in VASP, from a semilocal warm-up, 4 runs (168 atoms): 730 to 1,180 s each on 16 vCPUs (AMD EPYC, Intel Xeon).", "HSE06 single point without a core hole, in VASP, from a semilocal warm-up, 4 runs (168 atoms): 684 to 976 s each on 16 vCPUs (AMD EPYC, Intel Xeon).", "HSE06 single point with a core hole, in VASP, from a semilocal warm-up, 7 runs (168 atoms): 673 to 5,969 s each on 16 vCPUs (AMD EPYC, Intel Xeon).", "PBEsol single points without a core hole and with each, in VASP, from a semilocal warm-up, 4 runs (168 atoms): 242 to 780 s each on 16 vCPUs (AMD EPYC, Intel Xeon).", "PBEsol single point without a core hole, in VASP, from a semilocal warm-up (168 atoms): 168 s on 16 vCPUs (AMD EPYC)."]}